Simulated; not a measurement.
{"material": "amorphous SiO₂/largely crystalline HfO₂ with an oxide layer of Li", "family": "dipole layers between amorphous silica and largely crystalline hafnia", "design": {"dopant": "Li", "codopant": null, "share": 50}, "added_cations_1e14_per_cm2": {"Li": 7.26}, "method": "Learned potentials made this structure. NEP89 quenched the two films, and PET-MAD relaxed them, and then, with every mass set to 25 u, melted the middle of the stack at 5000 K, held it at 3200 K for 4.5 ps, cooled it to 1400 K in 9 ps and then to 100 K, and relaxed it. r²SCAN at 500 eV (PAW, Γ point, dipole correction) then relaxed it for up to 12 steps, towards 0.12 eV/Å. Atoms tagged 0 stayed where the potentials put them, and those tagged 2 moved as one body. The undoped stacks' and crystalline oxides' values were calculated beforehand in the DFT code, with the same PAW files. A threshold shift is the vacuum step of a blank, which is the same stack with a layer of HfO₂, less this stack's.", "check_against_measurements": "This method missed its check: for six elements, differences between mean shifts were 0.32 V off, where 0.25 was allowed and predicting no change gives 0.44. That supports a large change's direction, and not its size. The other quantities are unchecked. No measured shift was compared for Li.", "limits": "There is no silicon channel, gate metal or fixed charge, and the layer was put at the interface by hand. The potentials have no explicit long-range electrostatics. PET-MAD's energies favour large dipoles more than r²SCAN's do, so it probably exaggerates differences between layers. The slab's free faces can set its gap. The melt's height is fixed by an assumed volume for each oxide, which the added thickness mostly repeats.", "note": "This is one small glass. Its step scatters from glass to glass by 0.6 to 1.2 V, depending on the layer, so only the mean of many is a prediction. A state's shares are as the DFT code divides it among the atoms, and another division would give other shares.", "zero_of_the_shifts": "The blank only adds HfO₂ to HfO₂, which should shift nothing, yet its vacuum step lies 0.26 ± 0.05 V from that of the stack with no layer, for an unknown cause. So the zero of these shifts is unsure by about that much, and those from the blank were mostly more negative than the measured ones.", "threshold_shift_of_all_cells_V": {"mean": -0.852, "standard_error": 0.079, "cells": 126, "mean_from_the_stack_with_no_layer": -0.586}, "r2SCAN": {"vacuum_step_hafnia_less_silica_eV": -0.664, "slab_gap_eV": 4.06, "highest_filled_state_shares": {"O": 0.95, "Si": 0.03, "Hf": 0.01, "Li": 0.02}, "lowest_empty_state_shares": {"O": 0.4, "Si": 0.0, "Hf": 0.59, "Li": 0.01}, "threshold_shift_V": -0.22, "largest_force_left_eV_per_angstrom": 0.066, "dopants": {"Li": {"effective_coordination_number": 3.29, "oxygen_bond_angstrom": 1.989, "share_of_its_oxygens_on_Si": 0.43, "share_of_its_oxygens_on_Hf": 0.74}}, "Si_O_Si_bridges": 41, "oxygens_on_one_Si": 13, "O_O_bonds": 0}, "structure_from_the_learned_potentials": {"cell_angstrom": [10.5, 10.5, 27.0], "elements": "O Si O O O O Si O O O Si O O Si O O Si Si Si O O Si O O O Si Si O Si O O O Si O O Si Si O O Si O Si O Si O O O O Si Si O O Si O O Si O O Si O O O O O O O Si O O O Si O O O Hf O O O O O Hf O O Hf O O Hf O O O Hf O O O Hf O O O Hf O Hf O O O O O O O O O O O Hf O O Hf Hf Hf O O Hf O O Hf Hf Hf Hf Hf Hf Hf O O O Hf Hf Hf O O O O O O Hf O O Li O Li Li O Li Li Li O Li Li", "tags": "010010001011001101110100101100110100100110001000000100100001011101101111112212221112112212212112212111222112122222112122222121222111111121111212111111111111", "positions_angstrom": [[7.891, 5.193, 6.28], [9.358, 1.73, 10.341], [6.822, 0.282, 8.009], [1.609, 0.13, 7.96], [1.71, 1.672, 10.266], [0.536, 1.276, 5.838], [8.693, 3.921, 6.944], [8.406, 7.182, 7.981], [0.917, 0.693, 16.078], [0.491, 7.145, 7.873], [8.925, 4.64, 10.057], [7.833, 1.781, 9.803], [2.058, 3.404, 5.33], [9.74, 7.282, 8.92], [9.766, 6.045, 10.041], [5.12, 0.066, 9.84], [4.563, 2.6, 8.218], [1.68, 7.522, 14.509], [2.275, 2.839, 13.859], [7.442, 4.967, 10.629], [5.439, 8.671, 7.713], [10.339, 9.37, 11.185], [3.94, 5.146, 5.191], [1.858, 6.798, 5.6], [1.826, 6.635, 13.191], [4.308, 0.776, 5.89], [5.851, 5.201, 10.81], [1.419, 9.336, 11.365], [6.03, 9.64, 8.863], [7.02, 7.79, 5.807], [6.208, 1.285, 12.131], [3.678, 0.859, 11.726], [7.302, 1.797, 8.276], [9.864, 8.674, 9.733], [4.41, 7.724, 5.445], [0.564, 7.515, 6.277], [6.257, 8.093, 11.514], [9.622, 7.086, 5.649], [4.414, 2.258, 5.141], [3.054, 2.163, 10.991], [2.707, 1.351, 14.305], [1.221, 1.483, 8.762], [6.127, 2.892, 8.316], [3.434, 6.524, 5.927], [5.3, 4.133, 11.864], [3.928, 3.719, 7.264], [5.436, 10.142, 5.532], [4.317, 1.161, 7.481], [8.194, 6.815, 6.4], [3.628, 3.622, 5.675], [8.135, 2.38, 6.992], [9.557, 5.611, 14.077], [0.884, 2.815, 6.259], [3.536, 6.479, 7.537], [10.122, 1.474, 8.932], [1.424, 10.497, 6.338], [8.848, 4.271, 8.504], [2.868, 0.084, 5.602], [5.616, 8.594, 6.096], [9.593, 3.331, 10.825], [0.703, 9.109, 6.019], [5.422, 6.718, 11.246], [0.726, 3.31, 14.022], [6.739, 8.662, 10.018], [10.112, 3.799, 6.17], [3.921, 2.703, 9.721], [3.708, 5.964, 9.029], [1.507, 2.741, 7.775], [5.085, 5.206, 9.319], [9.692, 0.444, 11.272], [5.184, 0.271, 11.468], [2.683, 6.242, 10.129], [8.395, 9.303, 14.834], [2.157, 9.021, 17.248], [10.062, 0.788, 20.33], [8.314, 10.172, 20.043], [10.062, 1.05, 18.287], [6.562, 9.85, 21.854], [8.313, 7.448, 19.851], [8.31, 2.199, 19.843], [1.241, 2.123, 17.598], [2.964, 6.27, 18.202], [7.895, 3.838, 16.504], [4.811, 8.703, 21.432], [10.109, 6.107, 18.174], [8.325, 2.819, 13.645], [1.311, 8.704, 21.435], [1.31, 4.926, 20.045], [2.354, 3.775, 17.581], [4.811, 10.173, 20.04], [8.311, 3.45, 21.429], [10.255, 3.164, 16.747], [8.312, 4.924, 20.043], [1.82, 6.503, 15.85], [8.468, 7.089, 17.736], [3.062, 2.157, 21.799], [3.066, 7.409, 21.808], [6.304, 4.733, 14.304], [6.561, 6.037, 20.334], [3.188, 1.253, 17.493], [9.446, 3.817, 14.896], [9.707, 8.444, 12.341], [4.809, 4.925, 20.044], [6.558, 7.409, 21.802], [6.56, 2.158, 21.797], [8.499, 0.984, 16.135], [2.657, 3.15, 12.226], [4.808, 7.45, 19.848], [4.765, 10.215, 16.055], [4.809, 2.199, 19.843], [10.058, 2.156, 21.802], [1.311, 10.174, 20.042], [3.061, 0.788, 20.328], [1.308, 7.452, 19.853], [0.269, 8.295, 14.899], [6.41, 2.981, 13.34], [8.313, 8.702, 21.434], [3.257, 5.013, 16.353], [3.06, 9.85, 21.855], [1.308, 2.201, 19.845], [4.81, 3.45, 21.429], [10.063, 9.849, 21.858], [10.059, 7.407, 21.811], [1.324, 7.367, 17.73], [10.061, 6.04, 20.337], [8.844, 7.599, 13.88], [1.31, 3.452, 21.431], [6.563, 0.787, 20.327], [3.06, 6.04, 20.336], [8.473, 2.23, 17.629], [2.838, 8.712, 14.526], [9.743, 8.646, 17.563], [6.61, 1.324, 18.076], [5.178, 1.592, 16.73], [6.411, 5.244, 16.158], [9.798, 9.96, 16.084], [6.56, 4.598, 21.857], [6.668, 6.183, 18.194], [7.249, 7.675, 12.682], [4.962, 3.797, 16.904], [4.732, 6.439, 16.104], [10.06, 4.597, 21.859], [2.777, 10.315, 15.843], [3.059, 4.598, 21.859], [5.909, 1.913, 14.935], [4.167, 3.588, 18.605], [5.251, 9.262, 12.096], [3.725, 4.933, 12.833], [4.771, 7.09, 17.992], [7.87, 6.752, 15.875], [7.342, 0.416, 14.711], [1.977, 7.475, 11.428], [0.629, 5.212, 13.039], [3.164, 4.023, 14.574], [4.691, 8.218, 15.226], [2.481, 10.11, 12.639]]}, "structure_after_r2SCAN": {"cell_angstrom": [10.5, 10.5, 27.0], "elements": "O Si O O O O Si O O O Si O O Si O O Si Si Si O O Si O O O Si Si O Si O O O Si O O Si Si O O Si O Si O Si O O O O Si Si O O Si O O Si O O Si O O O O O O O Si O O O Si O O O Hf O O O O O Hf O O Hf O O Hf O O O Hf O O O Hf O O O Hf O Hf O O O O O O O O O O O Hf O O Hf Hf Hf O O Hf O O Hf Hf Hf Hf Hf Hf Hf O O O Hf Hf Hf O O O O O O Hf O O Li O Li Li O Li Li Li O Li Li", "tags": "010010001011001101110100101100110100100110001000000100100001011101101111112212221112112212212112212111222112122222112122222121222111111121111212111111111111", "positions_angstrom": [[7.891, 5.193, 6.28], [9.384, 1.775, 10.302], [6.822, 0.282, 8.009], [1.609, 0.13, 7.96], [1.706, 1.689, 10.259], [0.536, 1.276, 5.838], [8.693, 3.921, 6.944], [8.406, 7.182, 7.981], [0.946, 1.101, 15.664], [0.491, 7.145, 7.873], [9.005, 4.663, 10.043], [7.848, 1.824, 9.797], [2.058, 3.404, 5.33], [9.74, 7.282, 8.92], [9.86, 6.06, 10.024], [5.102, 0.09, 9.814], [4.563, 2.6, 8.218], [1.67, 7.933, 14.192], [2.404, 3.306, 13.75], [7.552, 5.05, 10.652], [5.439, 8.671, 7.713], [10.363, 9.437, 11.011], [3.94, 5.146, 5.191], [1.858, 6.798, 5.6], [1.823, 7.048, 12.878], [4.308, 0.776, 5.89], [5.954, 5.268, 10.709], [1.45, 9.35, 11.005], [6.03, 9.64, 8.863], [7.02, 7.79, 5.807], [6.246, 1.282, 12.097], [3.674, 0.927, 11.731], [7.302, 1.797, 8.276], [9.784, 8.734, 9.608], [4.41, 7.724, 5.445], [0.564, 7.515, 6.277], [6.207, 8.159, 11.502], [9.622, 7.086, 5.649], [4.414, 2.258, 5.141], [3.044, 2.216, 10.964], [3.061, 2.043, 14.508], [1.221, 1.483, 8.762], [6.127, 2.892, 8.316], [3.434, 6.524, 5.927], [5.298, 4.133, 11.603], [3.928, 3.719, 7.264], [5.436, 10.142, 5.532], [4.317, 1.161, 7.481], [8.194, 6.815, 6.4], [3.628, 3.622, 5.675], [8.135, 2.38, 6.992], [9.639, 5.91, 13.925], [0.884, 2.815, 6.259], [3.536, 6.479, 7.537], [10.117, 1.483, 8.884], [1.424, 10.497, 6.338], [8.848, 4.271, 8.504], [2.868, 0.084, 5.602], [5.616, 8.594, 6.096], [9.68, 3.355, 10.766], [0.703, 9.109, 6.019], [5.462, 6.728, 11.265], [0.823, 3.637, 13.896], [6.724, 8.687, 10.016], [10.112, 3.799, 6.17], [3.905, 2.739, 9.687], [3.809, 5.898, 8.978], [1.507, 2.741, 7.775], [5.295, 5.352, 9.175], [9.739, 0.493, 11.215], [5.173, 0.33, 11.44], [2.842, 6.042, 10.163], [8.387, 9.605, 14.721], [2.076, 9.404, 16.914], [10.012, 1.172, 19.923], [8.265, 10.556, 19.636], [10.01, 1.32, 17.847], [6.513, 10.234, 21.448], [8.263, 7.832, 19.444], [8.26, 2.582, 19.437], [1.241, 2.488, 17.247], [2.922, 6.656, 17.809], [7.888, 4.22, 16.165], [4.762, 9.086, 21.025], [10.037, 6.467, 17.771], [8.402, 3.121, 13.29], [1.261, 9.088, 21.029], [1.261, 5.309, 19.639], [2.368, 4.104, 17.126], [4.761, 10.556, 19.634], [8.261, 3.833, 21.023], [10.218, 3.551, 16.518], [8.262, 5.307, 19.637], [1.814, 6.903, 15.499], [8.42, 7.49, 17.372], [3.013, 2.541, 21.392], [3.016, 7.792, 21.401], [6.358, 4.994, 13.93], [6.512, 6.421, 19.928], [3.132, 1.509, 17.364], [9.463, 4.089, 14.634], [9.746, 8.527, 12.162], [4.76, 5.308, 19.637], [6.508, 7.793, 21.396], [6.511, 2.541, 21.39], [8.566, 1.456, 15.698], [2.678, 3.293, 12.094], [4.758, 7.833, 19.441], [4.762, 10.55, 15.771], [4.76, 2.582, 19.437], [10.008, 2.54, 21.396], [1.261, 10.557, 19.636], [3.011, 1.172, 19.922], [1.258, 7.835, 19.446], [0.282, 8.693, 14.656], [6.48, 3.182, 13.1], [8.263, 9.085, 21.027], [3.268, 5.474, 16.015], [3.01, 10.234, 21.449], [1.258, 2.584, 19.439], [4.76, 3.833, 21.022], [10.013, 10.232, 21.452], [10.009, 7.79, 21.405], [1.232, 7.748, 17.349], [10.011, 6.423, 19.93], [8.871, 7.883, 13.786], [1.26, 3.835, 21.025], [6.514, 1.17, 19.921], [3.01, 6.423, 19.929], [8.425, 2.602, 17.26], [2.819, 9.132, 14.173], [9.762, 8.994, 17.273], [6.572, 1.663, 17.681], [5.077, 1.969, 16.424], [6.389, 5.58, 15.768], [9.822, 10.408, 15.865], [6.511, 4.981, 21.45], [6.618, 6.574, 17.806], [7.219, 7.912, 12.674], [4.946, 4.189, 16.543], [4.759, 6.851, 15.703], [10.011, 4.98, 21.453], [2.787, 10.673, 15.572], [3.01, 4.981, 21.452], [6.018, 2.223, 14.737], [4.123, 3.99, 18.231], [5.106, 9.285, 12.024], [3.674, 5.337, 12.317], [4.77, 7.511, 17.589], [7.839, 7.075, 15.53], [7.296, 0.655, 14.493], [1.856, 7.47, 11.06], [0.741, 5.549, 13.008], [3.183, 4.684, 14.146], [4.766, 8.636, 14.828], [2.745, 9.726, 12.22]]}, "run_times": ["melt and quench of 2 cells with the learned potential PET-MAD, 64 runs (156 atoms): 1,979 to 5,468 s each on 4 vCPUs (AMD EPYC, Intel Xeon).", "r²SCAN relaxation, 126 runs (156 atoms): 79 to 797 s each on 16 vCPUs (AMD EPYC, Intel Xeon).", "HSE06 single point, 4 runs (156 atoms): 360 to 636 s each on 16 vCPUs (AMD EPYC, Intel Xeon)."]}